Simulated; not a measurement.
{"formula": "W2Mo3Si3", "space_group": "Ibam", "property": "electric field gradients and quadrupole couplings", "method": {"name": "r²SCAN", "program": "dft", "known_error": "In our tests on 74 crystals, 83 quadrupole couplings of various elements lay typically 10% from the measured ones, and within 25% four times in five, though small ones can be far off."}, "notes": ["The gradients are for atoms at rest. Vzz is the tensor's principal value of largest size. A coupling is the size of eQVzz/h, for the isotope's tabulated quadrupole moment Q (Stone, IAEA, INDC(NDS)-0833, 2021). A site's number counts its element's sites in the structure's order.", "Spin–orbit coupling is left out, which can move the gradients at and beside W. In our tests it moved some heavy elements' by next to nothing, and Bi's in Bi₂Se₃ by over half.", "We haven't compared a gradient at W with measurement, so the known error doesn't cover it."], "caution": "Some of these results are doubtful; see the notes after them.", "structure": {"cell": {"a": 9.633, "b": 9.65, "c": 4.897}, "sites": [["W", "8j", 0.2239, 0.4246, 0], ["Mo", "4a", 0, 0, 0.25], ["Mo", "8j", 0.0778, 0.7235, 0], ["Si", "4b", 0.5, 0, 0.25], ["Si", "8j", 0.1661, 0.1683, 0]], "relaxed_in": "r²SCAN", "starting_structure": "a calculated one from the Materials Project"}, "values": {"sites": {"W": {"Vzz_1e21_V_per_m2": -10.5, "asymmetry": 0.63}, "Mo1": {"Vzz_1e21_V_per_m2": -0.85, "asymmetry": 0.22, "Vzz_axis": "along a", "isotope": "95Mo", "quadrupole_coupling_size_MHz": 0.451, "highest_NQR_line_MHz": 0.134}, "Mo2": {"Vzz_1e21_V_per_m2": 5.27, "asymmetry": 0.85, "Vzz_axis": "along c", "isotope": "95Mo", "quadrupole_coupling_size_MHz": 2.8, "highest_NQR_line_MHz": 0.76}, "Si1": {"Vzz_1e21_V_per_m2": 3.34, "asymmetry": 0.15}, "Si2": {"Vzz_1e21_V_per_m2": 4.09, "asymmetry": 0.41}}}, "ground_state": {"method": "r²SCAN", "program": "dft", "energy_above_hull_meV_per_atom": 18, "magnetic_order": "none"}, "notes_on_the_results": {"notes": ["By Löwdin's projections, Mo1's d orbitals hold 5.41 electrons, and dxy + dx²−y² − (dxz + dyz)/2 − dz² is −0.05, with z along the axis of Vzz; Mo2's d orbitals hold 5.45 electrons, and dxy + dx²−y² − (dxz + dyz)/2 − dz² is +0.16, with z along the axis of Vzz. These counts move charge from anions to cations, so they compare only between sites with like neighbours, and to about 0.03 electron. A positive imbalance makes Vzz more positive, but uneven p orbitals, which aren't counted, often outweigh it.", "At W, Si1 and Si2, a coarser mesh of k-points may change the gradient by up to a quarter, or by 0.04 × 10²¹ V/m² where it is small.", "Where the asymmetry is near 1, Vzz's sign and axis say little."]}, "run_times": {"this_property": ["r²SCAN single point with electric field gradients, 2 runs (16 atoms): 8 s (375 k-points) and 20 s (1,029 k-points) on 16 vCPUs (AMD EPYC).", "r²SCAN single point (16 atoms, 375 k-points): 16 s on 16 vCPUs (Intel Xeon).", "Together these used 12 vCPU-minutes."]}}